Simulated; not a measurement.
{"formula": "GaV4S8", "space_group": "R3m", "property": "relaxed structure and ground state", "method": {"name": "PBE+U (U = 2.4 eV on V)", "program": "dft", "in_general": "The crystal is relaxed with density functional theory in a plane-wave PAW code, using PBE+U, with spin. That is PBE, a GGA functional, with Dudarev's U of 2.4 eV on V, 2.8 eV on Cr, 3.9 eV on Mn, 3.5 eV on Fe, 3.32 eV on Co, 6.2 eV on Ni, 4.38 eV on Mo and 6.2 eV on W. DFT starts from a learned potential's guess (PET-MAD or PET-OMat) where that lies near the starting structure, and from the starting structure too where the guess goes far. A few collinear magnetic orders are tried wherever a moment survives, and the relaxation keeps the starting symmetry unless such an order, or an order of the orbitals, lowers it. All this is at 0 K, for perfectly ordered crystals, without zero-point energy, spin–orbit coupling or long-range dispersion forces. Each U acts on the metal's d orbitals, made orthogonal to its neighbours' orbitals. The values are those that Wang et al. use (2021, Sci. Rep. 11, 15496), but we refitted V's, Cr's and Fe's to measured enthalpies, since theirs act on other orbitals and are too strong on these. With a U the d electrons can settle in several states. So where a magnetic ion's electrons have a choice of orbitals, or a magnet has little or no gap, the DFT code searches for the lowest state within the cell. Where its orbitals have less symmetry than the crystal, the atoms are free to follow.", "caveats": ["The U was chosen for oxides and halides. In our tests with r²SCAN and its own U on 17 magnetic insulators of Cr to Ni with S, Se or Te, the gaps missed the measured ones by 0.6 eV on average with that U, and by 0.7 without. Those of Cr and Mn stayed too narrow, and those of FePS₃, La₂Co₂O₃Se₂ and NiS₂ became about 1 eV too wide. It also gave gaps of about 1.5 eV to NiS, which is probably a metal (Panda et al., arXiv:1311.7443), and to FeS as it relaxed from NiS's structure, though its real form has 0.04 (quoted by Ricci and Bousquet, arXiv:1511.01327)."]}, "notes": ["The U was chosen for oxides and halides. In our tests with r²SCAN and its own U on 17 magnetic insulators of Cr to Ni with S, Se or Te, the gaps missed the measured ones by 0.6 eV on average with that U, and by 0.7 without. Those of Cr and Mn stayed too narrow, and those of FePS₃, La₂Co₂O₃Se₂ and NiS₂ became about 1 eV too wide. It also gave gaps of about 1.5 eV to NiS, which is probably a metal (Panda et al., arXiv:1311.7443), and to FeS as it relaxed from NiS's structure, though its real form has 0.04 (quoted by Ricci and Bousquet, arXiv:1511.01327)."], "caution": "Some of these results are doubtful; see the notes after them.", "values": {"volume_Å3_per_atom": 18.99, "density_g_per_cm3": 3.56, "band_gap_eV": 0.59, "least_direct_gap_eV": 0.61, "magnetic_order": "ferromagnetic", "net_spin_moment_μB_per_formula_unit": 7.0, "largest_atomic_spin_moment_μB": 1.69}, "structure": {"cell": {"a": 7.058, "c": 17.166}, "sites": [["Ga", "3a", 0, 0, 0], ["V", "3a", 0, 0, 0.3889], ["V", "9b", 0.1833, 0.8167, 0.203], ["S", "3a", 0, 0, 0.135], ["S", "3a", 0, 0, 0.624], ["S", "9b", 0.1655, 0.8345, 0.4585], ["S", "9b", 0.1793, 0.8207, 0.955]], "relaxed_in": "PBE+U (U = 2.4 eV on V)", "starting_structure": "a measured one from the Crystallography Open Database", "before_relaxation": {"space_group": "F-43m", "cell": {"a": 9.661}, "sites": [["Ga", "4a", 0, 0, 0], ["V", "16e", 0.394, 0.394, 0.394], ["S", "16e", 0.1358, 0.1358, 0.1358], ["S", "16e", 0.6293, 0.6293, 0.6293]]}}, "measured": ["Measured at an unlisted temperature, in space group F-43m: a = 9.661 Å (Pocha et al., Chemistry of Materials 12, 2882, 2000; COD 4002263). The relaxed volume is 9.5% larger. The relaxed crystal is less symmetric than the measured one: its cell's shape differs by strains of up to 0.5%, and its atoms are displaced by up to 0.10 Å."], "notes_on_the_results": {"notes": ["Relaxed GaV₄S₈: space group R3m, which is within 0.1 Å of space group F-43m, 13 atoms in the primitive cell, 18.99 Å³ per atom, 3.56 g/cm³", "The crystal began in space group F-43m with 13 atoms in the primitive cell, and lost some of that symmetry.", "Neighbours: Ga has 4 S at 2.32 Å [GaS₄ tetrahedron]. V1 and V2 have 6 S at 2.35 to 2.56 Å and 3 V at 3.13 to 3.18 Å [VS₆ octahedron, angles 79 to 96°]. S1 and S4 have 1 Ga at 2.32 Å and 3 V at 2.53 to 2.56 Å. S2 and S3 have 3 V at 2.35 to 2.37 Å.", "Formation energy: not given, since in PBE+U it is measured from an energy of V fitted to oxides and halides, which may not hold here. In our tests in r²SCAN+U such fitted energies put FeS₂, MoS₂, VN, WC and NiAl 0.3 to 0.6 eV per atom above their measured enthalpies.", "Energy above competing phases: not given, for the same reason.", "Magnetism: ferromagnetic, with a net moment of 7.00 μB per formula unit (μ₀M = 0.330 T). The moments within atomic spheres, whose radii are about 0.4 of each atom's shortest bond and so grow with it, are V2 1.69, V1 1.64, S4 −0.08, S1 −0.06, S3 −0.15, S2 −0.18 μB.", "This is the lowest state found from ten collinear starts. On the structure relaxed from parallel spins, rougher runs with fewer k-points give the states these energies in meV per V, by the share of pairs that are opposed: parallel, 0; none of V1–V2 at 3.13 Å, none of V2–V2 at 3.88 Å and all of V1–V2 at 3.90 Å, +6.6; none of V1–V2 at 3.13 Å, 2/3 of V2–V2 at 3.88 Å and 1/3 of V1–V2 at 3.90 Å, +7.9; all of V1–V2 at 3.13 Å, none of V2–V2 at 3.88 Å and none of V1–V2 at 3.90 Å, +97. With the full k-points, and relaxed only where that promised a gain, the best other state lies 6.6 meV per V higher. The list leaves out further states, from +53 up.", "Occupations of the d shells' natural orbitals, out of 1 for each spin, with U = 2.4 eV on V: V2, majority 0.90, 0.85, 0.43, 0.40, 0.27 and minority 0.27 × 2, 0.09, 0.08, 0.07; V1, majority 0.93, 0.62 × 2, 0.34 × 2 and minority 0.28 × 2, 0.08 × 3.", "These electrons may settle in several states, and this is the lowest that a search found in this cell. Their orbitals have less symmetry than the starting structure, and the atoms were free to follow. A run that starts from free atoms' orbitals, with high parallel spins, ends instead in a metal. That lies 13 meV per atom above the lowest state that a search of the orbitals finds, with both on a starting guess that a learned potential had relaxed and DFT hadn't.", "Band gap (PBE+U): 0.59 eV, indirect, from the zone-boundary point k = (0, 0.5, 1) to the zone-boundary point k = (0.5, 0, 0.5). Both edges belong to the majority spin. The least direct gap within one spin is 0.61 eV, at the zone-boundary point k = (0.5, 0, 0.5). Here k is in the reciprocal axes of the conventional cell."], "on_the_method": {"caveats": ["Formation energy: not given, since in PBE+U it is measured from an energy of V fitted to oxides and halides, which may not hold here. In our tests in r²SCAN+U such fitted energies put FeS₂, MoS₂, VN, WC and NiAl 0.3 to 0.6 eV per atom above their measured enthalpies."]}}, "run_times": {"this_calculation": ["PBE+U single point, 9 runs (spin-polarised): from 9 s (13 atoms, 4×4×4 k-mesh) to 44 s (26 atoms, 32 k-points, light settings) on 4 vCPUs (AMD EPYC), summing to 2.8 min.", "PBE+U search for the lowest filling of the orbitals, 3 runs (13 atoms, spin-polarised, light settings): from 2 s (2×2×2 k-mesh) to 2.4 min (16 k-points) on 4 vCPUs (AMD EPYC), summing to 3.3 min.", "PBE+U single point, 16 runs: from 5 s (13 atoms, 3×3×3 k-mesh, spin-polarised, light settings) to 38 s (13 atoms, 50 k-points, spin-polarised) on 4 vCPUs (AMD EPYC), summing to 4.6 min.", "PBE+U single point (26 atoms, 108 k-points, spin-polarised): 55 s on 16 vCPUs (Intel Xeon).", "PBE+U relaxation, 5 runs (spin-polarised): from 18 s (13 atoms, 196 k-points, 2 steps) to 2.4 min (26 atoms, 32 k-points, 10 steps) on 16 vCPUs (Intel Xeon), summing to 5.1 min.", "PBE+U relaxation, 2 runs (13 atoms, 4×4×4 k-mesh, spin-polarised): 34 s (5 steps) and 71 s (10 steps) on 4 vCPUs (AMD EPYC).", "PBE+U relaxation (13 atoms, 4×4×4 k-mesh, spin-polarised, 11 steps): 5.1 min on 16 vCPUs (Intel Xeon).", "PBE+U single point with band energies (13 atoms, 6×6×6 k-mesh, bands at 65 k-points, spin-polarised): 46 s on 16 vCPUs (Intel Xeon).", "PBE+U single point with band energies (13 atoms, 6×6×6 k-mesh, bands at 22 k-points, spin-polarised): 25 s on 4 vCPUs (AMD EPYC).", "Together these used 4.0 vCPU-hours."]}}